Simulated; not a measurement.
{"formula": "BaLaGaO4", "space_group": "P2_12_12_1", "property": "Seebeck coefficient against doping and temperature", "of": {"carriers": "holes"}, "method": {"name": "Boltzmann equation at a constant relaxation time, on r²SCAN's bands with spin–orbit coupling", "program": "The DFT code and BoltzTraP2 26.3.1", "known_error": "In our only tests with gaps over 1 eV in r²SCAN, on three oxides and TiCoSb, whose gaps reach 2.2 eV, it fell short of all 14 measured coefficients, typically by a third. Our checks add no k-points between the lines that a note describes, so a value can occasionally be off by several times what they show, above all where many bands cross near an edge, as in a supercell."}, "notes": ["Each mass is that of one parabolic band with as many holes and the same conductivity or Seebeck coefficient.", "The values without an axis are for grains of all orientations side by side.", "While one sign of carrier conducts, the coefficient depends on how the relaxation time changes with energy, and not on its length. The second set of values has scattering in proportion to the density of states, which in doped crystals missed measurements by more, nearly always falling short, and sometimes had the wrong sign.", "Doping only moves the Fermi level in the static crystal's bands, which is crude at 10²¹ per cm³. Phonon drag and polarons are left out, and whether the crystal can be so doped or so heated isn't calculated.", "The remaining notes are on the crystal's structure and ground state.", "The gap in r²SCAN is typically 20 to 30% too narrow, by our tests."], "caution": "Some of these results are doubtful; see the notes after them.", "values": {"net_doping_per_cm3": [1e+18, 1e+19, 1e+20, 1e+21], "seebeck_coefficient_microvolt_per_K": {"300 K": [671, 474, 286, 132], "600 K": [781, 583, 386, 197], "900 K": [830, 632, 434, 239]}, "seebeck_coefficient_with_scattering_by_density_of_states_microvolt_per_K": {"300 K": [562, 365, 177, 50], "600 K": [689, 491, 295, 118], "900 K": [757, 559, 361, 171]}, "seebeck_coefficient_by_axis_microvolt_per_K": {"a": {"300 K": [671, 474, 286, 137], "600 K": [816, 618, 422, 240], "900 K": [881, 682, 485, 292]}, "b": {"300 K": [723, 525, 333, 151], "600 K": [792, 594, 395, 197], "900 K": [822, 623, 425, 226]}, "c": {"300 K": [621, 424, 234, 88], "600 K": [738, 539, 343, 161], "900 K": [800, 602, 404, 213]}}, "conductivity_over_relaxation_time_1e18_per_ohm_m_s": {"300 K": [0.0086, 0.086, 0.82, 6.7], "600 K": [0.0054, 0.054, 0.54, 4.8], "900 K": [0.0038, 0.038, 0.38, 3.5]}, "conductivity_over_relaxation_time_by_axis_1e18_per_ohm_m_s": {"a": {"300 K": [0.0043, 0.043, 0.41, 3.2], "600 K": [0.0031, 0.031, 0.3, 2.8], "900 K": [0.0027, 0.027, 0.26, 2.6]}, "b": {"300 K": [0.011, 0.11, 1.1, 11], "600 K": [0.0086, 0.086, 0.86, 8.0], "900 K": [0.0061, 0.061, 0.6, 5.6]}, "c": {"300 K": [0.011, 0.11, 0.98, 5.4], "600 K": [0.0046, 0.046, 0.44, 3.4], "900 K": [0.0027, 0.027, 0.27, 2.3]}}, "fermi_level_below_the_valence_band_top_eV": {"300 K": [-0.13, -0.07, -0.01, 0.07], "600 K": [-0.34, -0.22, -0.1, 0.03], "900 K": [-0.58, -0.4, -0.22, -0.04]}, "conductivity_mass_in_electron_masses": {"300 K": [3.3, 3.3, 3.4, 4.2], "600 K": [5.2, 5.2, 5.3, 5.9], "900 K": [7.4, 7.4, 7.5, 8.1]}, "seebeck_mass_in_electron_masses": {"300 K": [4.0, 4.0, 4.2, 5.1], "600 K": [4.6, 4.6, 4.7, 4.7], "900 K": [4.5, 4.5, 4.5, 4.5]}, "highest_power_factor_over_relaxation_time_1e10_W_per_m_K2_s": {"300 K": 12, "600 K": 18, "900 K": 20}, "doping_at_that_power_factor_per_cm3": {"300 K": 8e+20, "600 K": 1e+21, "900 K": 1e+21}, "seebeck_coefficient_at_that_power_factor_microvolt_per_K": {"300 K": 144, "600 K": 197, "900 K": 239}, "gap_of_these_bands_eV": 4.71}, "structure": {"cell": {"a": 5.913, "b": 7.264, "c": 10.011}, "sites": [["Ba", "4a", 0.0096, 0.0812, 0.4206], ["La", "4a", 0.0146, 0.2469, 0.7997], ["Ga", "4a", 0.0143, 0.5317, 0.4158], ["O", "4a", 0.0016, 0.4007, 0.5746], ["O", "4a", 0.1474, 0.7516, 0.4633], ["O", "4a", 0.2416, 0.4421, 0.3044], ["O", "4a", 0.2456, 0.9879, 0.1808]], "relaxed_in": "r²SCAN", "starting_structure": "a measured one from the Crystallography Open Database"}, "ground_state": {"method": "r²SCAN", "program": "dft", "energy_above_hull_meV_per_atom": 0, "magnetic_order": "none"}, "notes_on_the_results": {"notes": ["The bands have a gap of 4.71 eV, against a gap of 4.73 eV without spin–orbit coupling. r²SCAN puts empty f bands too low and filled ones too high, so these results would be unreliable if the narrow f bands of La lay near a band edge, which this calculation doesn't tell.", "Within 0.3 eV of their top, the valence bands have maxima at Γ (one valley), at the zone-boundary point k = (0.5, 0, 0.5) (one valley, shared by 3 bands of one spin, 0.06 eV lower), at Γ (one valley, 0.08 eV lower), at Γ (one valley, 0.13 eV lower) and further off at other points. Here k is in the reciprocal axes of the conventional cell. Valleys with a barrier of under 15 meV between them count as one. Where the coupling parts the spins, a valley that is named for a point may lie beside it. Where two bands cross, the interpolation can make the crossing look like a valley.", "The sums count the calculated bands' states within 1.2 eV of the band edges, with BoltzTraP2's limit on the Fermi function's argument (fd._FD_XMAX) set to 60. For the second set, our script finds the mean squared velocity at each energy in bins of 0.005 meV, on up to eight randomly shifted k-meshes.", "BoltzTraP2 interpolated the bands from 247 k-points that symmetry leaves distinct, and misses further points near the edges by about 1 meV. The crystal's lattice planes lie up to 10.0 Å apart, so each k-point near a band edge was put on a line of 12 across the zone, at right angles to those planes. As a check, the sums were repeated with lines of half as many, and with a Fourier series that is smoother from one line to the next, each time with other random shifts. That changes the given tables of Seebeck coefficients and conductivities by 4% or less, with a coefficient's size taken as at least 86 μV/K and at most 500.", "The highest power factor is sought among the dopings of 10¹⁷ to 10²¹ per cm³ that give the coefficient the carriers' own sign, and leave the Fermi level within 0.5 eV of the gap. At 600 and 900 K it is still rising at one of those limits."]}, "run_times": {"this_property": ["r²SCAN+SOC single point with band energies, 3 runs (28 atoms, 24 k-points): from 56 s (bands at 25 k-points) to 1.9 min (bands at 65 k-points) on 16 vCPUs (AMD EPYC), summing to 3.9 min.", "r²SCAN+SOC single point with band energies, 2 runs (28 atoms, 24 k-points): 6.0 min (bands at 82 k-points) and 6.0 min (bands at 81 k-points) on 16 vCPUs (Intel Xeon).", "BoltzTraP2, band interpolation and Boltzmann transport, 3 runs (28 atoms, 96 bands): from 77 s (247 irreducible k-points) to 88 s (165 irreducible k-points) on 4 vCPUs (AMD EPYC), summing to 4.2 min.", "BoltzTraP2, band interpolation and search for valleys (28 atoms, 96 bands, 90 irreducible k-points): 4 s on 4 vCPUs (AMD EPYC).", "Together these used 4.5 vCPU-hours."]}}